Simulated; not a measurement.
{"formula": "Au3AlSn2", "space_group": "Pm", "property": "relaxed structure and formation energy", "method": {"name": "r²SCAN", "program": "our DFT code", "known_error": "On alloys and other crystals with few anions or none in our tests, it missed measured formation enthalpies by 0.05 eV per atom and volumes by 1.5% on average. Its competing phases and elements may have used any of our builds. Put on one zero, their energies agreed within 0.13 meV per atom in nine of ten, but about one magnetic run in fifty ended in another state."}, "notes": ["A learned potential took the relaxation's first steps, and DFT finished it. No distortion of lower symmetry was looked for, except any that an order of spins or orbitals brings, so the crystal may be unstable against one.", "The values with spin–orbit coupling rest on a further run, with no atom moved. All the others leave it out. In our tests on six compounds, our DFT code and VASP differed by 0.01 eV per atom on average in the coupling's effect on the formation energy.", "The hull is built from a list of measured and predicted phases of these elements, in the same method. Most of those were relaxed by a learned potential and then loosely by DFT, which in a few left the potential's cell as it was.", "In our tests the cohesive energies of 22 transition metals missed by 0.4 eV per atom on average, and a compound carries its elements' errors in proportion.", "The states at the Fermi level are averaged over about 0.1 eV.", "A label such as Au1 counts that element's sites, in the structure's order.", "The formation energy is relative to fcc Au, fcc Al and grey Sn.", "Our list of phases has no other structure of this formula, so none was compared.", "r²SCAN puts grey tin, the reference for Sn, about 0.1 eV per atom too far below white tin, the metal (against the real difference in Mehl et al., arXiv:2010.07168). So a metal's formation energy can be about 0.1 eV too high for each Sn atom, as our fit to measured intermetallics also finds, with a wide scatter. That changes its energy above the hull only where elemental Sn is a competing phase."], "structure": {"cell": {"a": 4.182, "b": 3.797, "c": 7.706, "beta": 93.67}, "sites": [["Au", "1a", 0, 0, 0], ["Au", "1a", 0.4294, 0, 0.7266], ["Au", "1b", 0.6362, 0.5, 0.4762], ["Al", "1b", 0.9932, 0.5, 0.7588], ["Sn", "1a", 0.0953, 0, 0.3795], ["Sn", "1b", 0.5291, 0.5, 0.1041]], "relaxed_in": "r²SCAN", "before_relaxation": {"source": "a calculated one from the Alexandria database", "space_group": "Pm", "cell": {"a": 4.447, "b": 3.518, "c": 8.047, "beta": 97.24}, "sites": [["Au", "1a", 0, 0, 0], ["Au", "1a", 0.4491, 0, 0.7393], ["Au", "1b", 0.6394, 0.5, 0.473], ["Al", "1b", 0.999, 0.5, 0.75], ["Sn", "1a", 0.1108, 0, 0.3841], ["Sn", "1b", 0.5291, 0.5, 0.1068]]}}, "values": {"formation_energy_eV_per_atom": -0.136, "energy_above_hull_meV_per_atom": 87, "cohesive_energy_eV_per_atom": 3.53, "band_gap_eV": 0.0, "states_at_fermi_level_per_eV_per_atom": 0.4, "unenhanced_sommerfeld_coefficient_mJ_per_K2_per_mol_of_atoms": 0.95, "density_g_per_cm3": 11.63, "volume_Å3_per_atom": 20.35, "magnetic_order": "none", "formation_energy_with_spin_orbit_eV_per_atom": -0.146, "band_gap_with_spin_orbit_eV": 0.0, "states_at_fermi_level_with_spin_orbit_per_eV_per_atom": 0.4, "dimensions_of_bonding": 3, "is_polar": true, "nearest_neighbours_Å": {"Au–Al": 2.56, "Au–Sn": 2.83}, "neighbours": {"Au1": "2 Al at 2.66 Å, 2 Au at 2.85 and 3.08 Å and 5 Sn (2 at 2.89, 1 at 2.93 and 2 at 2.99 Å)", "Au2": "4 Al (2 at 2.66 and 2 at 3.02 Å), 4 Au (1 at 2.85, 2 at 2.88 and 1 at 3.08 Å) and 3 Sn (1 at 2.94 and 2 at 3.48 Å)", "Au3": "1 Al at 2.56 Å, 5 Sn (2 at 2.83, 1 at 2.87 and 2 at 3.01 Å) and 2 Au at 2.88 Å", "Al": "7 Au (1 at 2.56, 4 at 2.66 and 2 at 3.02 Å) and 2 Sn at 3.37 and 3.39 Å", "Sn1": "6 Au at 2.83 to 3.01 Å, 4 Sn (2 at 3.45 and 2 at 3.62 Å) and 2 Al at 3.53 Å", "Sn2": "7 Au (5 at 2.87 to 2.99 and 2 at 3.48 Å), 2 Al at 3.37 and 3.39 Å and 4 Sn (2 at 3.45 and 2 at 3.62 Å)"}, "shortest_distances_of_other_pairs_Å": {"Al–Al": 3.8}, "lowest_mixture_of_other_formulas": [{"formula": "AuSn", "space_group": "P6_3/mmc", "share_of_atoms": 0.667, "formation_energy_eV_per_atom": -0.13, "structure_is_from": "the Materials Project"}, {"formula": "Au7Al4", "space_group": "P2_1/m", "share_of_atoms": 0.183, "formation_energy_eV_per_atom": -0.349, "structure_is_from": "our own calculations"}, {"formula": "AuAl2", "space_group": "Fm-3m", "share_of_atoms": 0.15, "formation_energy_eV_per_atom": -0.483, "structure_is_from": "the Materials Project"}], "energy_above_that_mixture_meV_per_atom": 87}, "notes_on_the_results": {"notes": ["No lower state came from starting with parallel spins."]}, "run_times": {"relaxation_and_ground_state": ["The learned potential PET-MAD, first guess at the structure, which DFT may not use (6 atoms): 14 s on 4 vCPUs (Intel Xeon).", "Our DFT code, r²SCAN single point, 5 runs (6 atoms): from 8 s (80 k-points, spin-polarised) to 21 s (720 k-points) on 4 vCPUs (AMD EPYC), summing to 64 s.", "Our DFT code, r²SCAN relaxation, 2 runs (6 atoms): 17 s (324 k-points, 8 steps) and 28 s (720 k-points, 9 steps) on 16 vCPUs (AMD EPYC).", "Our DFT code, r²SCAN single point with band energies (6 atoms, 384 k-points, bands at 482 k-points): 20 s on 16 vCPUs (AMD EPYC).", "Our DFT code, r²SCAN single point with density of states (6 atoms, 168 k-points, 1,344-point k-mesh for the density of states): 11 s on 16 vCPUs (AMD EPYC).", "Our DFT code, r²SCAN+SOC single point with density of states (6 atoms, 168 k-points, 1,344-point k-mesh for the density of states): 29 s on 16 vCPUs (AMD EPYC).", "Together these used 33 vCPU-minutes."]}}